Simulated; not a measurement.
{"formula": "V5S4", "space_group": "I4/m", "property": "band gap", "method": {"name": "HSE06, without phonons or spin–orbit coupling", "program": "dft", "known_error": "In our tests on 44 magnetic insulators of 3d metals, HSE06 missed the measured gap, mostly an edge of absorption, by 0.7 eV on average, and was usually too wide."}, "notes": ["Whether the gap is direct is judged in the zone of the magnetic cell, which is twice as large as the crystal's primitive cell and folds its bands.", "HSE06 can open a false gap in a magnetic chalcogenide, pnictide or intermetallic compound of V, Cr, Fe, Co or Ni that is really a metal, or make a real gap far too wide: in one of our tests three times the measured one.", "The remaining notes are on the crystal's structure and ground state.", "r²SCAN can give a metal moments that are too large, or that the real one lacks, and can choose the wrong order."], "values": {"band_gap_eV": 1.04, "gap_type": "indirect, but nearly direct", "least_direct_gap_eV": 1.06}, "structure": {"cell": {"a": 9.061, "c": 3.248}, "sites": [["V", "2a", 0, 0, 0], ["V", "8h", 0.3017, 0.3798, 0], ["S", "8h", 0.0641, 0.2697, 0]], "relaxed_in": "r²SCAN", "starting_structure": "a measured one from the Crystallography Open Database"}, "ground_state": {"method": "r²SCAN", "program": "dft", "energy_above_hull_meV_per_atom": 96, "band_gap_eV": 0.0, "magnetic_order": "antiferromagnetic"}, "notes_on_the_results": {"notes": ["The structure was relaxed as a metal's, since r²SCAN leaves it no gap."]}, "run_times": {"this_property": ["HSE06 single point with band energies (18 atoms, 81 k-points, bands at 7 k-points, spin-polarised): 33 min on 16 vCPUs (Intel Xeon)."]}}